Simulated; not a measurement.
{"formula": "NaBaScSi2O7", "space_group": "P2_1/m", "property": "Seebeck coefficient against doping and temperature", "of": {"carriers": "holes"}, "method": {"name": "Boltzmann equation at a constant relaxation time, on HSE06's bands with spin–orbit coupling, as our own script fitted them to its levels and r²SCAN's", "program": "The DFT code and BoltzTraP2 26.3.1", "known_error": "In our only tests with gaps over 1 eV in r²SCAN, on three oxides and TiCoSb, whose gaps reach 2.2 eV, it fell short of all 14 measured coefficients, typically by a third."}, "notes": ["BoltzTraP2 interpolated the bands from 265 k-points that symmetry leaves distinct, and misses further points near the edges by about 2 meV.", "Each mass is that of one parabolic band with as many holes and the same conductivity or Seebeck coefficient.", "The values without an axis are for grains of all orientations side by side. In so low a symmetry the axes are the conductivity's principal ones, which are found anew at each doping and temperature.", "While one sign of carrier conducts, the coefficient depends on how the relaxation time changes with energy, and not on its length. The second set of values has scattering in proportion to the density of states, which in doped crystals missed measurements by more, nearly always falling short, and sometimes had the wrong sign.", "Doping only moves the Fermi level in the static crystal's bands, which is crude at 10²¹ per cm³. Phonon drag and polarons are left out, and whether the crystal can be so doped or so heated isn't calculated.", "The remaining notes are on the crystal's structure and ground state.", "The gap in r²SCAN is typically 20 to 30% too narrow, by our tests."], "caution": "Some of these results are doubtful; see the notes after them.", "structure": {"cell": {"a": 6.84, "b": 5.637, "c": 8.822, "beta": 109.45}, "sites": [["Na", "2e", 0.2285, 0.25, 0.0042], ["Ba", "2e", 0.206, 0.25, 0.5343], ["Sc", "2e", 0.8001, 0.25, 0.7335], ["Si", "2e", 0.5522, 0.25, 0.3193], ["Si", "2e", 0.8584, 0.25, 0.1562], ["O", "2e", 0.6129, 0.25, 0.1515], ["O", "2e", 0.763, 0.25, 0.4752], ["O", "2e", 0.8645, 0.25, 0.9757], ["O", "4f", 0.036, 0.5092, 0.7489], ["O", "4f", 0.4183, 0.0139, 0.3146]], "relaxed_in": "r²SCAN", "starting_structure": "a measured one from the Crystallography Open Database"}, "values": {"net_doping_per_cm3": [1e+18, 1e+19, 1e+20, 1e+21], "seebeck_coefficient_microvolt_per_K": {"300 K": [683, 485, 290, 110], "600 K": [759, 561, 363, 170], "900 K": [803, 604, 406, 211]}, "seebeck_coefficient_with_scattering_by_density_of_states_microvolt_per_K": {"300 K": [605, 408, 223, 83], "600 K": [708, 510, 314, 127], "900 K": [756, 558, 360, 165]}, "seebeck_coefficient_by_axis_microvolt_per_K": {"best conducting": {"300 K": [689, 491, 296, 109], "600 K": [752, 554, 355, 158], "900 K": [787, 589, 391, 193]}, "second": {"300 K": [663, 465, 270, 96], "600 K": [756, 557, 361, 181], "900 K": [824, 625, 428, 241]}, "third": {"300 K": [700, 502, 308, 137], "600 K": [786, 588, 390, 192], "900 K": [817, 618, 420, 220]}}, "conductivity_over_relaxation_time_1e18_per_ohm_m_s": {"300 K": [0.01, 0.1, 1.0, 8.7], "600 K": [0.0077, 0.077, 0.76, 6.8], "900 K": [0.0058, 0.058, 0.57, 5.3]}, "conductivity_over_relaxation_time_by_axis_1e18_per_ohm_m_s": {"best conducting": {"300 K": [0.018, 0.18, 1.7, 16], "600 K": [0.013, 0.13, 1.3, 12], "900 K": [0.0094, 0.094, 0.93, 8.3]}, "second": {"300 K": [0.0088, 0.087, 0.84, 6.2], "600 K": [0.0058, 0.058, 0.57, 5.0], "900 K": [0.0046, 0.046, 0.45, 4.3]}, "third": {"300 K": [0.0045, 0.045, 0.45, 4.3], "600 K": [0.0041, 0.041, 0.41, 3.9], "900 K": [0.0034, 0.034, 0.34, 3.2]}}, "fermi_level_below_the_valence_band_top_eV": {"300 K": [-0.14, -0.08, -0.01, 0.07], "600 K": [-0.34, -0.22, -0.1, 0.04], "900 K": [-0.57, -0.39, -0.21, -0.02]}, "conductivity_mass_in_electron_masses": {"300 K": [2.7, 2.7, 2.8, 3.3], "600 K": [3.7, 3.7, 3.7, 4.1], "900 K": [4.9, 4.9, 4.9, 5.4]}, "seebeck_mass_in_electron_masses": {"300 K": [4.4, 4.4, 4.4, 4.1], "600 K": [3.9, 3.9, 3.9, 3.7], "900 K": [3.7, 3.7, 3.6, 3.5]}, "highest_power_factor_over_relaxation_time_1e10_W_per_m_K2_s": {"300 K": 12, "600 K": 20, "900 K": 23}, "doping_at_that_power_factor_per_cm3": {"300 K": 5e+20, "600 K": 9e+20, "900 K": 1e+21}, "seebeck_coefficient_at_that_power_factor_microvolt_per_K": {"300 K": 168, "600 K": 179, "900 K": 211}, "gap_of_these_bands_eV": 6.39}, "ground_state": {"method": "r²SCAN", "program": "dft", "energy_above_hull_meV_per_atom": 0, "magnetic_order": "none"}, "notes_on_the_results": {"notes": ["The bands are r²SCAN's, corrected by a fit to HSE06's own levels at 60 k-points. Near the edges the fit misses a point that is left out of it by about 18 meV, on average.", "The bands have a gap of 6.39 eV, against a gap of 5.37 eV in r²SCAN with spin–orbit coupling.", "Within 0.3 eV of their top, the valence bands have maxima at Γ (one valley), at the zone-boundary point k = (0.5, 0, 0) (one valley, 0.02 eV lower), at the zone-boundary point k = (0.5, 0, 0) (one valley, 0.06 eV lower), at the zone-boundary point k = (0.5, 0, −0.5) (one valley, 0.18 eV lower) and further off at other points. Here k is in the reciprocal axes of the conventional cell. Near the conduction band's bottom the fit misses one of HSE06's own levels by 30 meV. Valleys with a barrier of under 15 meV between them count as one.", "The highest power factor is sought among the dopings of 10¹⁷ to 10²¹ per cm³ that give the coefficient the carriers' own sign, and leave the Fermi level within 0.5 eV of the gap. At 900 K it is still rising at one of those limits."]}, "run_times": {"this_property": ["r²SCAN+SOC single point with band energies, 8 runs (24 atoms, 36 k-points): from 19 s (bands at 6 k-points) to 1.8 min (bands at 50 k-points) on 16 vCPUs, summing to 7.2 min.", "Gaussian-process model of a hybrid's correction to the bands, 5 runs: 1 to 4 s each on 4 vCPUs, summing to 15 s.", "HSE06+SOC single point with band energies, 4 runs (24 atoms, 12 k-points, light settings): from 3.4 min to 5.1 min (both of those: bands at 12 k-points) on 16 vCPUs (Intel Xeon), summing to 16 min.", "BoltzTraP2, band interpolation and Boltzmann transport (24 atoms, 21 bands, 265 irreducible k-points): 23 s on 4 vCPUs (AMD EPYC).", "BoltzTraP2, band interpolation and search for valleys (24 atoms, 21 bands, 265 irreducible k-points): 10 s on 4 vCPUs (AMD EPYC).", "Together these used 6.2 vCPU-hours."]}}